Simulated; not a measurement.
{"formula": "Ti2SbN", "space_group": "P6_3/mmc", "property": "relaxed structure and formation energy", "method": {"name": "r²SCAN", "program": "dft", "known_error": "On compounds other than oxides and halides in our tests, it missed measured formation enthalpies by 0.06 eV per atom and volumes by 1.6% on average. Its competing phases and elements may have used any of our builds. Put on one zero, their energies agreed within 0.13 meV per atom in nine of ten, but about one magnetic run in fifty ended in another state."}, "notes": ["A learned potential took the relaxation's first steps, and DFT finished it. No distortion of lower symmetry was looked for, except any that an order of spins or orbitals brings, so the crystal may be unstable against one.", "The values with spin–orbit coupling rest on a further run, with no atom moved. All the others leave it out.", "The hull is built from a list of measured and predicted phases of these elements, in the same method. Most of those were relaxed by a learned potential and then loosely by DFT, which in a few left the potential's cell as it was.", "In our tests the cohesive energies of 22 transition metals missed by 0.4 eV per atom on average, and a compound carries its elements' errors in proportion.", "The states at the Fermi level are averaged over about 0.1 eV.", "The formation energy is relative to ω-Ti (lower in r²SCAN than its usual form), rhombohedral Sb and N₂ molecules.", "Our list of phases has no other structure of this formula, so none was compared."], "structure": {"cell": {"a": 3.255, "c": 12.647}, "sites": [["Ti", "4f", "1/3", "2/3", 0.5791], ["Sb", "2c", "1/3", "2/3", 0.25], ["N", "2a", 0, 0, 0]], "relaxed_in": "r²SCAN", "before_relaxation": {"source": "a calculated one from the Open Quantum Materials Database", "space_group": "P6_3/mmc", "cell": {"a": 3.252, "c": 12.727}, "sites": [["Ti", "4f", "1/3", "2/3", 0.5788], ["Sb", "2c", "1/3", "2/3", 0.25], ["N", "2a", 0, 0, 0]]}}, "values": {"formation_energy_eV_per_atom": -1.152, "energy_above_hull_meV_per_atom": 103, "cohesive_energy_eV_per_atom": 5.33, "band_gap_eV": 0.0, "states_at_fermi_level_per_eV_per_atom": 0.46, "unenhanced_sommerfeld_coefficient_mJ_per_K2_per_mol_of_atoms": 1.1, "density_g_per_cm3": 6.63, "volume_Å3_per_atom": 14.5, "magnetic_order": "none", "formation_energy_with_spin_orbit_eV_per_atom": -1.151, "band_gap_with_spin_orbit_eV": 0.0, "states_at_fermi_level_with_spin_orbit_per_eV_per_atom": 0.47, "dimensions_of_bonding": 3, "is_polar": false, "nearest_neighbours_Å": {"Ti–N": 2.13, "Ti–Sb": 2.86}, "neighbours": {"Ti": "3 N at 2.13 Å, 9 Ti (3 at 2.75 and 6 at 3.25 Å) and 3 Sb at 2.86 Å", "Sb": "6 Ti at 2.86 Å and 6 Sb at 3.25 Å", "N": "6 Ti at 2.13 Å [NTi₆ octahedron, angles 80 to 100°]"}, "lowest_mixture_of_other_formulas": [{"formula": "TiN", "space_group": "Fm-3m", "share_of_atoms": 0.5, "formation_energy_eV_per_atom": -1.943, "structure_is_from": "the Materials Project"}, {"formula": "TiSb", "space_group": "P6_3/mmc", "share_of_atoms": 0.5, "formation_energy_eV_per_atom": -0.567, "structure_is_from": "the Materials Project"}], "energy_above_that_mixture_meV_per_atom": 103}, "notes_on_the_results": {"notes": ["Through its 3 N, Ti shares edges with 3 Ti, and corners with 9 Ti (Ti–N–Ti 100 to 180°). That count leaves out Sb.", "No lower state came from starting with parallel spins."]}, "run_times": {"relaxation_and_ground_state": ["The learned potential PET-MAD, first guess at the structure, which DFT may not use (8 atoms): 11 s on 4 vCPUs (AMD EPYC).", "r²SCAN single point, 5 runs (8 atoms): from 6 s (363 k-points, light settings) to 13 s (363 k-points, spin-polarised, light settings) on 4 vCPUs (Intel Xeon), summing to 54 s.", "r²SCAN relaxation (8 atoms, 432 k-points, 6 steps): 17 s on 4 vCPUs (Intel Xeon).", "r²SCAN relaxation (8 atoms, 900 k-points, 6 steps): 6 s on 16 vCPUs (Intel Xeon).", "r²SCAN single point with band energies (8 atoms, 576 k-points, bands at 184 k-points): 19 s on 4 vCPUs (Intel Xeon).", "r²SCAN single point with density of states (8 atoms, 243 k-points, 1,944-point k-mesh for the density of states): 14 s on 4 vCPUs (Intel Xeon).", "r²SCAN+SOC single point with density of states (8 atoms, 243 k-points, 1,944-point k-mesh for the density of states): 28 s on 16 vCPUs (Intel Xeon).", "Together these used 17 vCPU-minutes."]}}